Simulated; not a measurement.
{"formula": "CeMoO4Cl", "space_group": "Pc", "property": "formation and cohesive energy", "units": {"formation energy": "eV per atom", "cohesive energy": "eV per atom"}, "notes": ["The measured volume is a single paper's, mostly at room temperature, and other papers' can differ from it by 1 or 2%.", "These energies are for 0 K, without zero-point motion, and without spin–orbit coupling unless their method names it.", "The starting structure is a measured one from the Crystallography Open Database, with 28 atoms in the primitive cell.", "The ground states with a U are in r²SCAN+U (U = 1 eV on Ce and 2.7 eV on Mo) and PBE+U (U = 4.38 eV on Mo).", "Each ground state has the lowest of a few collinear magnetic orders, which needn't be the real crystal's.", "A method without structure_from relaxed the crystal itself. Its time sums all of its runs on this crystal, with any search of magnetic orders. A method with structure_from starts from that ground state, whose runs its time leaves out, and so does one with relaxed_again_from, which then relaxes the crystal by its own method. Runs on elements and free atoms, which many crystals share, are mostly left out too. Machines differ, so like runs' times can differ severalfold. K-points are counted before symmetry."], "notes_on_several_methods": [{"methods": ["LDA", "PBE", "PBEsol", "optB86b-vdW", "optB88-vdW", "PBE+D3", "rev-vdW-DF2", "revPBE+D3", "vdW-DF-cx", "vdW-DF3-opt2"], "note": "The ground state's runs didn't search the filling of the open d or f shell, so a state of lower energy, perhaps with a gap, may have been missed."}], "calculated": {"the local density approximation": [{"method": "LDA", "program": "our DFT code", "notes": ["Its PAW files were made for PBE, and in tests two programs' LDA formation energies typically differed by 0.01 eV per atom, and by 0.02 in oxides."], "values": {"formation energy": -2.741}, "volume_above_measured_percent": -8.1, "magnetic_order": "ferromagnetic, undecided", "vCPU_hours": 174, "longest_run": "Our DFT code, LDA relaxation (56 atoms, 48 k-points, spin-polarised, 15 steps): 3.2 h on 32 vCPUs (AMD EPYC)"}], "GGAs": [{"method": "BLYP", "program": "our DFT code", "values": {"formation energy": -2.629}, "volume_above_measured_percent": 8.1, "magnetic_order": "ferromagnetic, undecided", "vCPU_hours": 66, "longest_run": "Our DFT code, BLYP relaxation (28 atoms, 90 k-points, spin-polarised, 21 steps): 47 min on 16 vCPUs (AMD EPYC)"}, {"method": "PBE", "program": "VASP 6.6.1", "values": {"formation energy": -2.471}, "volume_above_measured_percent": 2.2, "magnetic_order": "ferromagnetic, undecided"}, {"method": "PBE", "program": "our DFT code", "values": {"formation energy": -2.471}, "volume_above_measured_percent": 2.0, "magnetic_order": "ferromagnetic, undecided", "vCPU_hours": 54, "longest_run": "Our DFT code, PBE relaxation (28 atoms, 90 k-points, spin-polarised, 20 steps): 45 min on 16 vCPUs (AMD EPYC)"}, {"method": "PBEsol", "program": "our DFT code", "values": {"formation energy": -2.5}, "volume_above_measured_percent": -4.7, "magnetic_order": "antiferromagnetic, undecided", "vCPU_hours": 127, "longest_run": "Our DFT code, PBEsol relaxation (56 atoms, 54 k-points, spin-polarised, 14 steps): 3.0 h on 32 vCPUs (AMD EPYC)"}, {"method": "PBEsol", "program": "VASP 6.6.1", "values": {"formation energy": -2.503}, "volume_above_measured_percent": -4.6, "magnetic_order": "ferromagnetic, undecided"}, {"method": "revPBE", "program": "our DFT code", "values": {"formation energy": -2.345}, "volume_above_measured_percent": 6.8, "magnetic_order": "ferromagnetic, undecided", "vCPU_hours": 239, "longest_run": "Our DFT code, revPBE relaxation, with its SCF unconverged (112 atoms, 24 k-points, spin-polarised): 3.3 h on 16 vCPUs (Intel Xeon)"}, {"method": "RPBE", "program": "our DFT code", "values": {"formation energy": -2.351}, "volume_above_measured_percent": 8.4, "magnetic_order": "ferromagnetic, undecided", "vCPU_hours": 95, "longest_run": "Our DFT code, RPBE relaxation (56 atoms, 36 k-points, spin-polarised, 9 steps): 62 min on 32 vCPUs (Intel Xeon)"}], "GGAs with dispersion forces": [{"method": "optB86b-vdW", "program": "VASP 6.6.1", "values": {"formation energy": -2.63}, "volume_above_measured_percent": -2.4, "magnetic_order": "ferromagnetic, undecided"}, {"method": "optB88-vdW", "program": "VASP 6.6.1", "values": {"formation energy": -2.728}, "volume_above_measured_percent": -0.7, "magnetic_order": "ferromagnetic, undecided"}, {"method": "PBE+D3", "program": "our DFT code", "values": {"formation energy": -2.489}, "volume_above_measured_percent": -2.0, "magnetic_order": "antiferromagnetic, undecided", "vCPU_hours": 68, "longest_run": "Our DFT code, PBE+D3 relaxation (28 atoms, 90 k-points, spin-polarised, 22 steps): 1.9 h on 16 vCPUs (Intel Xeon)"}, {"method": "rev-vdW-DF2", "program": "VASP 6.6.1", "values": {"formation energy": -2.615}, "volume_above_measured_percent": -2.6, "magnetic_order": "ferrimagnetic", "notes_on_the_results": {"notes": ["Its relaxed structure has space group P2_1/c, to within 0.1 Å."]}}, {"method": "revPBE+D3", "program": "our DFT code", "values": {"formation energy": -2.388}, "volume_above_measured_percent": -1.2, "magnetic_order": "ferromagnetic, undecided", "vCPU_hours": 69, "longest_run": "Our DFT code, revPBE+D3 single point (56 atoms, 100 k-points, spin-polarised): 69 min on 32 vCPUs (AMD EPYC)"}, {"method": "vdW-DF-cx", "program": "VASP 6.6.1", "values": {"formation energy": -2.553}, "volume_above_measured_percent": -4.1, "magnetic_order": "ferromagnetic, undecided"}, {"method": "vdW-DF3-opt2", "program": "VASP 6.6.1", "values": {"formation energy": -2.649}, "volume_above_measured_percent": -3.2, "magnetic_order": "antiferromagnetic", "notes_on_the_results": {"notes": ["Its relaxed structure has space group P2_1/c, to within 0.1 Å."]}}], "meta-GGAs": [{"method": "MS2", "program": "VASP 6.6.1", "values": {"formation energy": -2.551}, "volume_above_measured_percent": -0.1, "magnetic_order": "ferromagnetic, undecided"}, {"method": "r²SCAN", "program": "our DFT code", "values": {"formation energy": -2.735, "cohesive energy": 5.92}, "volume_above_measured_percent": 0.3, "magnetic_order": "antiferromagnetic, undecided", "vCPU_hours": 145, "longest_run": "Our DFT code, r²SCAN single point with band energies (56 atoms, 48 k-points, bands at 78 k-points, spin-polarised): 36 min on 32 vCPUs (Intel Xeon)"}, {"method": "r²SCAN+rVV10", "program": "our DFT code", "values": {"formation energy": -2.771, "cohesive energy": 6.06}, "volume_above_measured_percent": -1.6, "magnetic_order": "antiferromagnetic, undecided", "vCPU_hours": 217, "longest_run": "Our DFT code, r²SCAN+rVV10 relaxation (28 atoms, 90 k-points, spin-polarised, 17 steps): 1.7 h on 32 vCPUs (Intel Xeon)"}, {"method": "SCAN", "program": "VASP 6.6.1", "values": {"formation energy": -2.743}, "volume_above_measured_percent": -0.7, "magnetic_order": "ferromagnetic, undecided"}], "functionals with a Hubbard U": [{"method": "PBE+U", "program": "our DFT code", "is_fitted_to_such_measurements": true, "notes": ["The reference energies of O₂, F₂, Cl₂ and each metal with a U, and most values of U, were fitted to measured formation enthalpies, which may have included this crystal's."], "values": {"formation energy": -2.599}, "volume_above_measured_percent": 3.1, "magnetic_order": "ferromagnetic, undecided", "vCPU_hours": 84, "longest_run": "Our DFT code, PBE+U relaxation (28 atoms, 90 k-points, spin-polarised, 25 steps): 38 min on 16 vCPUs (Intel Xeon)", "notes_on_the_results": {"notes": ["Its relaxed structure has space group P-1."]}}, {"method": "r²SCAN+U", "program": "our DFT code", "is_fitted_to_such_measurements": true, "notes": ["The reference energies of O₂, F₂, Cl₂ and each metal with a U, and most values of U, were fitted to measured formation enthalpies, which may have included this crystal's."], "values": {"formation energy": -2.677}, "volume_above_measured_percent": 0.7, "magnetic_order": "ferromagnetic, undecided", "vCPU_hours": 56, "longest_run": "Our DFT code, r²SCAN+U relaxation (28 atoms, 48 k-points, spin-polarised, 19 steps): 32 min on 16 vCPUs (Intel Xeon)"}], "hybrid functionals": [{"method": "B3LYP", "program": "our DFT code", "notes": ["Elemental Ce has several states of the f electrons in B3LYP, and we haven't checked that the lowest is found. So a formation energy is less sure than usual."], "values": {"formation energy": -2.762}, "volume_above_measured_percent": 5.2, "magnetic_order": "ferromagnetic, undecided", "vCPU_hours": 231, "longest_run": "Our DFT code, B3LYP relaxation (28 atoms, 8 k-points, spin-polarised, 9 steps): 2.6 h on 16 vCPUs (AMD EPYC)", "notes_on_the_results": {"notes": ["Its formation energy is from double hcp Ce (space group P6_3/mmc, ferromagnetic in the lowest state that our search found in B3LYP; B3LYP puts this form 18 meV per atom lower than fcc Ce), bcc Mo (space group Im-3m), O₂ molecules and Cl₂ molecules."]}}, {"method": "HSE06", "program": "our DFT code", "notes": ["Elemental Ce has several states of the f electrons in HSE06, and we haven't checked that the lowest is found. So a formation energy is less sure than usual."], "values": {"formation energy": -2.592}, "volume_above_measured_percent": 1.2, "magnetic_order": "antiferromagnetic, undecided", "vCPU_hours": 630, "longest_run": "Our DFT code, HSE06 relaxation (56 atoms, 4 k-points, spin-polarised, 7 steps): 11 h on 16 vCPUs (Intel Xeon)", "notes_on_the_results": {"notes": ["Its formation energy is from distorted fcc Ce (space group I4/mmm, ferromagnetic in the lowest state that our search found in HSE06), bcc Mo (space group Im-3m), O₂ molecules and Cl₂ molecules."]}}, {"method": "HSE06+D3", "program": "Our DFT code and perhaps", "notes": ["Elemental Ce has several states of the f electrons in HSE06+D3, and we haven't checked that the lowest is found. So a formation energy is less sure than usual."], "caution": "Some of these results are doubtful; see the notes after them.", "values": {"formation energy": -2.599}, "volume_above_measured_percent": -2.6, "magnetic_order": "ferromagnetic, undecided", "vCPU_hours": 808, "longest_run": "Our DFT code, HSE06+D3 relaxation, unfinished (56 atoms, 4 k-points, spin-polarised): 20 h on 16 vCPUs (Intel Xeon)", "notes_on_the_results": {"notes": ["Its formation energy is from distorted fcc Ce (space group I4/mmm, ferromagnetic in the lowest state that our search found in HSE06+D3), bcc Mo (space group Im-3m), O₂ molecules and Cl₂ molecules.", "D3's coefficients change steeply with this crystal's size, which may have given it a false cell, energy, modulus or magnetic order."]}}, {"method": "PBE0", "program": "our DFT code", "notes": ["Elemental Ce has several states of the f electrons in PBE0, and we haven't checked that the lowest is found. So a formation energy is less sure than usual."], "values": {"formation energy": -2.611}, "volume_above_measured_percent": 1.0, "magnetic_order": "antiferromagnetic, undecided", "vCPU_hours": 514, "longest_run": "Our DFT code, PBE0 relaxation (56 atoms, 4 k-points, spin-polarised, 7 steps): 11 h on 16 vCPUs (AMD EPYC)", "notes_on_the_results": {"notes": ["Its formation energy is from double hcp Ce (space group P6_3/mmc, ferromagnetic in the lowest state that our search found in PBE0; PBE0 puts this form 16 meV per atom lower than fcc Ce), bcc Mo (space group Im-3m), O₂ molecules and Cl₂ molecules."]}}, {"method": "r²SCANh", "program": "our DFT code", "notes": ["Elemental Ce has several states of the f electrons in r²SCANh, and we haven't checked that the lowest is found. So a formation energy is less sure than usual."], "values": {"formation energy": -2.772}, "volume_above_measured_percent": 0.1, "magnetic_order": "antiferromagnetic, undecided", "vCPU_hours": 411, "longest_run": "Our DFT code, r²SCANh relaxation (56 atoms, 4 k-points, spin-polarised, 7 steps): 11 h on 16 vCPUs (AMD EPYC)", "notes_on_the_results": {"notes": ["Its formation energy is from double hcp Ce (space group P6_3/mmc, ferrimagnetic in the lowest state that our search found in r²SCANh; r²SCANh puts this form 228 meV per atom lower than fcc Ce), bcc Mo (space group Im-3m), O₂ molecules and Cl₂ molecules."]}}]}, "without_a_value": [{"methods": ["HSEsol in our DFT code", "r²SCAN0 in our DFT code"], "why": "It gave no result. It was stopped before it finished."}, {"methods": ["AM05 in VASP"], "why": "It ran, and gave no value of this that we count. Its report says: Elemental O couldn't be calculated in AM05, so there is no formation energy."}, {"methods": ["BEEF-vdW in VASP", "vdW-DF2 in VASP", "rVV10 in VASP", "r²SCAN in VASP"], "why": "It gave no result. The electrons settled in another state when the bands were calculated."}, {"methods": ["r²SCAN in ABINIT"], "why": "Our set-up doesn't run it."}, {"methods": ["revTPSS in VASP"], "why": "It gave no result. The electrons did not reach self-consistency."}, {"methods": ["r²SCAN-L in VASP"], "why": "Our set-up doesn't run it."}, {"methods": ["OFR2 in VASP"], "why": "Our set-up doesn't run it."}], "notes_on_the_results": {"notes_on_several_methods": [{"methods": ["LDA", "PBEsol", "optB86b-vdW", "vdW-DF-cx"], "note": "Its relaxed structure has space group P2_1/c."}]}}